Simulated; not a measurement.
{"formula": "RbTaO3", "space_group": "C2/m", "property": "Bader charges", "method": {"name": "r²SCAN, with Bader's analysis of the density", "program": "our DFT code", "known_error": "In our tests on over 100 crystals, our DFT code's and VASP's mean charges of an element differed by 0.01 e in the median, and by about 0.3 e at most, in perchlorates, where our DFT code's match a calculation with all the electrons."}, "notes": ["Sites are numbered by element in the order of the structure's list, and are given only where an element's atoms differ by 0.05 e or more.", "A Bader charge is not an oxidation state: in a salt it's usually smaller, and in an alloy it also counts how the atoms share the space.", "Our own script averages the atoms' charges, and gives any maximum of the density on a bond between two like atoms of a non-metal or metalloid to those atoms.", "The values leave out spin–orbit coupling.", "The remaining notes are on the crystal's structure and ground state.", "In a wide-gap oxide of Ti, V, Nb, Ta, Mo or W, the gap in r²SCAN is typically 0 to 15% below the measured edge of absorption, by our tests."], "values": {"mean_charges_e": {"Rb": 0.87, "Ta": 2.99, "O": -1.29}, "charges_of_unlike_sites_e": {"O1": -1.34, "O2": -1.23, "O3": -1.28, "O4": -1.3}, "mean_basin_volumes_Å3": {"Rb": 26.4, "Ta": 9.3, "O": 15.6}}, "structure": {"cell": {"a": 9.614, "b": 8.52, "c": 8.169, "beta": 95.06}, "sites": [["Rb", "4g", 0, 0.234, 0], ["Rb", "4i", 0.3382, 0, 0.2608], ["Ta", "4h", 0, 0.1894, 0.5], ["Ta", "4i", 0.2604, 0, 0.6959], ["O", "4i", 0.1227, 0, 0.448], ["O", "4i", 0.3315, 0, 0.909], ["O", "8j", 0.1135, 0.34, 0.3977], ["O", "8j", 0.1197, 0.1672, 0.7111]], "relaxed_in": "r²SCAN", "starting_structure": "a measured one from the Crystallography Open Database"}, "ground_state": {"method": "r²SCAN", "program": "our DFT code", "energy_above_hull_meV_per_atom": 0, "magnetic_order": "none"}, "run_times": {"this_property": ["Our DFT code, r²SCAN single point with Bader charges (20 atoms, 128 k-points): 13 s on 16 vCPUs (AMD EPYC)."]}}